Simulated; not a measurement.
{"formula": "LaRhGa4", "space_group": "Cmcm", "property": "plasma frequency and Fermi velocity", "method": {"name": "r²SCAN", "program": "The DFT code and BoltzTraP2 26.3.1", "known_error": "In our tests on 28 metals, its plasma frequencies missed the measured ones by 13% in the median and were mostly too high, most of all in the magnets Fe and FeSn, at 1.7 and 2.6 times the measured."}, "notes": ["BoltzTraP2 interpolated the bands from 168 irreducible k-points. The sums over the Fermi surface are at 300 K, without spin–orbit coupling. The plasma frequency is Drude's, unscreened. All electrons are taken to have one mean free path λ, which isn't calculated. Correlations that make electrons heavier are left out."], "values": {"plasma_frequency_eV": 4.32, "rms_fermi_velocity_1e5_m_per_s": 6.84, "resistivity_times_mean_free_path_1e-16_ohm_m2": 19.0, "lowest_plasma_frequency_eV": 2.98, "highest_plasma_frequency_eV": 5.44, "resistivity_times_mean_free_path_along_best_axis_1e-16_ohm_m2": 11.6, "resistivity_times_mean_free_path_along_worst_axis_1e-16_ohm_m2": 36.3}, "structure": {"cell": {"a": 4.296, "b": 16.123, "c": 6.607}, "sites": [["La", "4c", 0, 0.3842, 0.25], ["Rh", "4c", 0, 0.7216, 0.25], ["Ga", "4a", 0, 0, 0], ["Ga", "4c", 0, 0.5719, 0.25], ["Ga", "8f", 0, 0.1864, 0.0536]], "relaxed_in": "r²SCAN", "starting_structure": "a calculated one from the Alexandria database"}, "ground_state": {"method": "r²SCAN", "program": "dft", "energy_above_hull_meV_per_atom": 44, "magnetic_order": "none"}, "notes_on_the_results": {"notes": ["The plasma frequency is 5.44 eV along a, 4.18 along c and 2.98 along b, with a root mean square of 4.32. On their own k-mesh, these sums have 0.29 states per eV and atom at the Fermi level.", "The resistivity times λ is 11.6 × 10⁻¹⁶ Ω m² along a, 22.7 along c and 36.3 along b, with a harmonic mean of 19.0."]}, "run_times": {"this_property": ["r²SCAN single point with band energies, 3 runs (12 atoms, 200 k-points): from 13 s (bands at 80 k-points) to 34 s (bands at 320 k-points) on 16 vCPUs, summing to 63 s.", "BoltzTraP2, band interpolation and Boltzmann transport, 2 runs (12 atoms, 5 bands): 5 s (168 irreducible k-points) and 6 s (80 irreducible k-points) on 4 vCPUs (AMD EPYC).", "Together these used 18 vCPU-minutes."]}}